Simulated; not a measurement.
{"formula": "Sr2Pd3AlSi4", "space_group": "P-4m2", "property": "plasma frequency and Fermi velocity", "method": {"name": "r²SCAN", "program": "The DFT code and BoltzTraP2 26.3.1", "known_error": "In our tests on 28 metals, its plasma frequencies missed the measured ones by 13% in the median and were mostly too high, most of all in the magnets Fe and FeSn, at 1.7 and 2.6 times the measured."}, "notes": ["BoltzTraP2 interpolated the bands from 276 irreducible k-points. The sums over the Fermi surface are at 300 K, without spin–orbit coupling. The plasma frequency is Drude's, unscreened. All electrons are taken to have one mean free path λ, which isn't calculated. Correlations that make electrons heavier are left out."], "structure": {"cell": {"a": 4.217, "c": 10.494}, "sites": [["Sr", "2g", 0, 0.5, 0.2549], ["Pd", "1a", 0, 0, 0], ["Pd", "2g", 0, 0.5, 0.6204], ["Al", "1b", 0.5, 0.5, 0], ["Si", "1c", 0.5, 0.5, 0.5], ["Si", "1d", 0, 0, 0.5], ["Si", "2g", 0, 0.5, 0.8612]], "relaxed_in": "r²SCAN", "starting_structure": "a calculated one from the Alexandria database"}, "values": {"plasma_frequency_eV": 4.84, "rms_fermi_velocity_1e5_m_per_s": 7.01, "resistivity_times_mean_free_path_1e-16_ohm_m2": 15.1, "lowest_plasma_frequency_eV": 3.19, "highest_plasma_frequency_eV": 5.48, "resistivity_times_mean_free_path_along_best_axis_1e-16_ohm_m2": 12.0, "resistivity_times_mean_free_path_along_worst_axis_1e-16_ohm_m2": 30.7}, "ground_state": {"method": "r²SCAN", "program": "dft", "energy_above_hull_meV_per_atom": 51, "magnetic_order": "none"}, "notes_on_the_results": {"notes": ["The plasma frequency is 5.48 eV in the ab plane and 3.19 along c, with a root mean square of 4.84. On their own k-mesh, these sums have 0.34 states per eV and atom at the Fermi level.", "The resistivity times λ is 12.0 × 10⁻¹⁶ Ω m² in the ab plane and 30.7 along c, with a harmonic mean of 15.1."]}, "run_times": {"this_property": ["r²SCAN single point with band energies (10 atoms, 256 k-points, bands at 50 k-points): 22 s on 4 vCPUs (AMD EPYC).", "r²SCAN single point with band energies, 4 runs (10 atoms, 256 k-points): from 12 s (bands at 276 k-points) to 20 s (bands at 320 k-points) on 16 vCPUs (AMD EPYC), summing to 61 s.", "BoltzTraP2, band interpolation and Boltzmann transport, 3 runs (10 atoms, 6 bands): from 5 s (50 irreducible k-points) to 5 s (276 irreducible k-points) on 4 vCPUs (Intel Xeon), summing to 15 s.", "Together these used 19 vCPU-minutes."]}}